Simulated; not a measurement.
{"formula": "SrZnC", "space_group": "C2/m", "property": "band gap", "method": {"name": "HSE06, without phonons or spin–orbit coupling", "program": "dft", "known_error": "In our tests HSE06 closed several narrow gaps, of up to 0.3 eV, and an optical one of 0.75 eV. A zero can also be false where the real crystal has a lower symmetry."}, "structure": {"cell": {"a": 7.617, "b": 4.131, "c": 8.678, "beta": 102.49}, "sites": [["Sr", "4i", 0.0767, 0, 0.2918], ["Zn", "4i", 0.3364, 0, 0.9981], ["C", "4i", 0.4209, 0, 0.4589]], "relaxed_in": "r²SCAN", "starting_structure": "a calculated one from the Alexandria database"}, "values": {"band_gap_eV": 0.0}, "ground_state": {"method": "r²SCAN", "program": "dft", "energy_above_hull_meV_per_atom": 55, "band_gap_eV": 0.0, "magnetic_order": "none"}, "notes_on_the_results": {"notes": ["The remaining notes are on the crystal's structure and ground state.", "The crystal's relaxation began in space group P-1 with 6 atoms in the primitive cell, and ended within 0.03 Å of the higher symmetry of space group C2/m."]}, "run_times": {"this_property": ["HSE06 single point with band energies (6 atoms, 126 k-points, bands at 10 k-points): 16 s on 16 vCPUs (AMD EPYC)."]}}